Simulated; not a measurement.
{"formula": "Pr2AuP3", "space_group": "Pnma", "property": "orbital make-up of the electronic states", "method": {"name": "r²SCAN, with Löwdin's projections of the states", "program": "our DFT code", "known_error": "In our tests on 61 crystals, our DFT code and VASP agreed within 0.05 eV on a centre and 1 point on a share nine times in ten, but another choice of orbitals often changes a share by 10 to 60% of itself, and typically moves a centre by 0.1 eV, or by 0.3 for an early metal's d and 0.7 for a metal's p."}, "notes": ["Our DFT code projects the states on free atoms' orbitals, made orthogonal by Löwdin's method, and our own script averages over energy, so counts and shares are approximate.", "A shell's centre is the mean energy of the middle 80% of its filled states, over all its element's atoms, and its marks are the means around their 10% and 90% points. Its count includes its share of the bonds, so a formally empty shell has one too.", "Energies are from the Fermi level, and states are counted down to −12 eV, or −17 for Pr 5d and P 3p. A shell may have gaps between its marks, so its centre is a mean and needn't be a level. Weight in a distant band can pull a mark far out, and the centre too.", "Densities of states are of both spins, and are converged to about 5%, except beside narrow peaks and in dips. Those at the Fermi level are averaged over about 0.1 eV, so beside a steep edge they take in its tail.", "The rest of the states lies in shells that aren't named, such as most elements' outer s, or in no orbital, as between the atoms. Most metals' empty p shells aren't projected on, so their neighbours' counts and shares take in part of that weight.", "The d shell of Pr is wide enough to take in part of the neighbours' states, so its weight in the filled states and at the Fermi level can be too high.", "These states are calculated without spin–orbit coupling, which would split Au 5d.", "The remaining notes are on the crystal's structure and ground state.", "Pr is calculated as trivalent, with its 4f electrons held in the core, so their moment and levels are left out. Its PAW file is pslibrary's, regenerated with an added f projector that was set by agreement with VASP.", "The ground state's values with spin–orbit coupling are our DFT code's without it, plus the changes that VASP finds in r²SCAN, since our DFT code can't add it with our PAW files that hold 4f electrons in the core."], "values": {"filled_shells": {"Pr 5d": {"electrons_per_atom": 2.1, "centre_eV": -3.37, "lower_mark_eV": null, "upper_mark_eV": -1.0}, "Au 5d": {"electrons_per_atom": 9.5, "centre_eV": -5.34, "lower_mark_eV": -6.5, "upper_mark_eV": -3.1}, "P 3p": {"electrons_per_atom": 3.8, "centre_eV": -3.42, "lower_mark_eV": -6.6, "upper_mark_eV": -1.2}}, "states_at_the_fermi_level_per_eV_per_atom": 0.092, "mean_states_per_eV_per_atom_in_ranges_from_the_fermi_level": {"−1.5 to 0 eV": 0.34, "−0.3 to 0 eV": 0.12, "0 to 0.3 eV": 0.11, "0 to 1.5 eV": 0.31}, "shares_at_the_fermi_level_percent": {"P 3p": 51, "Pr 5d": 33, "Au 5d": 8, "the rest": 9}, "states_at_the_fermi_level_per_eV_per_atom_of_its_element": {"Pr 5d": 0.09, "Au 5d": 0.042, "P 3p": 0.094}}, "structure": {"cell": {"a": 7.793, "b": 4.217, "c": 16.391}, "sites": [["Pr", "4c", 0.0917, 0.25, 0.2064], ["Pr", "4c", 0.2356, 0.25, 0.4791], ["Au", "4c", -0.0034, 0.25, 0.6433], ["P", "4c", 0.036, 0.25, 0.9048], ["P", "4c", 0.2031, 0.25, 0.7975], ["P", "4c", 0.3857, 0.25, 0.0918]], "relaxed_in": "r²SCAN", "starting_structure": "a measured one from the Crystallography Open Database"}, "ground_state": {"method": "r²SCAN", "program": "our DFT code", "energy_above_hull_meV_per_atom": 40, "magnetic_order_without_4f_moments": "none"}, "notes_on_the_results": {"notes": ["Part of Pr 5d lies far down, among the s bands, which pull its lower mark down to −9.1 eV, so that isn't given as a value.", "Within 1.5 eV of the Fermi level the density of states, per eV and atom and averaged over about 0.1 eV, is highest (0.69) at the lower end of that range. Within 1.5 eV of the Fermi level it is lowest (0.092) at the Fermi level."]}, "run_times": {"this_property": ["Our DFT code, r²SCAN single point with density of states (24 atoms, 135 k-points, 576-point k-mesh for the density of states): 83 s on 16 vCPUs (AMD EPYC)."]}}